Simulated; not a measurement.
{"step": "CH3O* → CH3* + O*", "face": "C49-TiSi₂(021)", "about": "Part of a network of reactions for the thermal atomic layer deposition of TiSi2 on itself. The slab was cut from the crystal at rev-vdW-DF2's lattice (a = 3.537, b = 13.585, c = 3.572 Å), and is 8.6 Å thick, with its lowest 56% of atoms held and Si outermost. In rev-vdW-DF2 it had the lowest surface energy, by only 0.1%, of 34 endings of 9 low-index faces that aren't polar, each in its smallest cell, at chemical potentials midway between those of the film's equilibria with its two neighbouring solids. In rev-vdW-DF2's tests of this slab with Cl, CO and an adatom, a finer k-mesh than the energies' moved an energy of adsorption by up to 0.010 eV (0.7%), a wider cell (where the site was the same) by 0.01 eV (0.8%), and more held layers by 0.04 eV (3.3%), where the percentages are of those energies' mean size. By rev-vdW-DF2's static energies this ending would take up more Si even at the film's Si-poor limit, so a lone fragment here binds to a face that would probably be partly covered. The solid TiSi2 of a cycle's reactions is the usual form, against which this one's static energy is -0.015 eV an atom in rev-vdW-DF2. The film is taken to be this form of the crystal, though it may grow in another, or be amorphous.", "method": "Plane-wave PAW DFT in our DFT code. rev-vdW-DF2 made the structures and vibrations, from starts that learned potentials proposed, and r²SCAN+rVV10, optB88-vdW and RPBE are single points on those structures. optB88-vdW is close kin to rev-vdW-DF2, so their agreement shows little, and RPBE has no dispersion, so it binds large fragments too weakly. A star marks what is adsorbed. Each fragment is alone in its cell on a clean face, where a film that grows is crowded and rough. Energies are electronic, with no zero-point energy unless they say so. The slab is Ti30Si60, with its lowest 50 atoms held, in a cell of 1.36 nm² by 25 Å, with a dipole correction. Its k-mesh is 2×2 shifted for structures and 3×3 for energies, which are extrapolated from a Gaussian smearing of 0.2 eV. Each energy had a search for lower electronic states. rev-vdW-DF2's also tested for a magnet, and the other methods have spin only where it found one. Wavenumbers are with the slab held still, so by the reduced mass the stretch of a bond to one of its atoms is too low, by up to about half where that atom is much the lighter. Reactants and products are each at their lowest found, and apart, from runs that aren't among those timed here. Atoms count as bonded within 1.22 times the sum of their covalent radii plus 0.1 Å, and hollows of different stacking aren't told apart.", "search": "The learned potential PET-MAD began 18 scans and 40 guesses with the bonds half made, and refined the lowest, which it also tried at 24 other places. Another learned potential climbed from 32 copies of the lowest tops. DFT tried 4 of the lowest paths, and a lower one may exist. Moves between sites and conformers are taken to be faster than the step. One calculator jumped between all these structures, which is the likely cause of any warning on its trajectory's energy.", "known_errors": ["Against 15 barriers of small molecules on Ru, Rh, Ir and NiAl, derived from measurements (three are those of functionals that match molecular beams, one of them RPBE), the mean absolute error was 0.41 eV (46% of the mean size) in rev-vdW-DF2, 0.50 (55%) in r²SCAN+rVV10, 0.35 (39%) in optB88-vdW and 0.16 (18%) in RPBE. On average rev-vdW-DF2 put the 7 from the gas 0.56 eV (77%) too low, the 5 splittings on the surface 0.29 eV (31%) too low and the 3 recombinations 0.28 eV (22%) too high. In rev-vdW-DF2, 29 differences between them of over 0.2 eV (0.87 on average) were 58% off, and 86% had the right sign. So rev-vdW-DF2 missed our pass mark (0.2 eV and 25%, with differences under 50% off and 85% right in sign). RPBE met it. Trends between faces are barely tested. No measured case had a halogen, a precursor or a large ligand, or was on Mo or a silicide.", "A random 162 steps were searched again on PET-MAD alone, about three times as hard and from another seed. In rev-vdW-DF2 its top was over 0.1 eV lower (about 14% of a typical barrier) in 24, and that much higher in 11. Only 10 of the lower ones were converged saddles that lead to the products, and those were at most 0.5 eV lower.", "As a test of the program alone, VASP made r²SCAN+rVV10 single points on the same structures for 1099 steps of smaller fragments without spin. Its barriers differed from our DFT code's by a mean 0.004 eV (0.6% of their mean size), and by at most 0.03."], "outcome": "The top is a saddle that was converged on DFT's forces, with a negative curvature along its mode. DFT relaxations from its two sides gave the structures before and after it. Those could stop at 0.05 eV/Å, so either may be a shelf and no true minimum.", "top_above_the_reactants_eV": {"rev-vdW-DF2": 1.5, "r²SCAN+rVV10": 1.73, "optB88-vdW": 1.45, "RPBE": 1.52, "range": "0.28 eV, 18% of their mean size (0.28 eV without RPBE)"}, "reaction_energy_eV": {"rev-vdW-DF2": -1.18, "r²SCAN+rVV10": -1.23, "optB88-vdW": -1.21, "RPBE": -1.06, "range": "0.17 eV, 15% of their mean size (0.05 eV without RPBE)", "signs": "agree"}, "rates": {"about": "By transition-state theory, at kT/h over the highest in free energy of the top and the two sides, with no tunnelling, diffusion or count of equivalent paths. Where two fragments meet, a constant is per site, and is to be multiplied by both coverages. The adsorbate's atoms vibrate harmonically on a rigid slab, with imaginary modes and those under 50 cm⁻¹ raised to that, which understates the entropy of what is loosely bound.", "°C": [200, 300, 400], "forward": {"rev-vdW-DF2_zero_point_change_to_the_top_eV": -0.12, "rev-vdW-DF2_prefactor_over_the_top_at_300_°C_per_s": "5.5e+12", "log10_rate_constant_per_s": {"rev-vdW-DF2": [-2.1, 0.6, 2.5], "r²SCAN+rVV10": [-4.5, -1.5, 0.7], "optB88-vdW": [-1.5, 1.0, 2.8], "RPBE": [-2.3, 0.4, 2.3], "range": [3.0, 2.5, 2.1], "range_without_RPBE": [3.0, 2.5, 2.1]}}, "backward": {"rev-vdW-DF2_zero_point_change_to_the_top_eV": -0.03, "rev-vdW-DF2_prefactor_over_the_top_at_300_°C_per_s": "3.3e+13", "log10_rate_constant_per_s": {"rev-vdW-DF2": [-14.8, -9.8, -6.3], "r²SCAN+rVV10": [-17.8, -12.2, -8.4], "optB88-vdW": [-14.5, -9.6, -6.1], "RPBE": [-13.7, -8.9, -5.5], "range": [4.1, 3.3, 2.9], "range_without_RPBE": [3.3, 2.6, 2.3]}}}, "in_rev-vdW-DF2": {"apart": {"CH3O*": "O to 1 Si and 1 Ti", "CH3*": "C to 1 Si; H to 1 Ti", "O*": "O to 1 Si and 2 Ti"}, "along_the_path": {"before": {"eV_against_the_top_on_the_structures_mesh": -1.22, "parting_C1–O5_Å": 1.46, "bonded": "O to 1 Si and 2 Ti"}, "top": {"eV_against_the_top_on_the_structures_mesh": 0.0, "parting_C1–O5_Å": 2.01, "bonded": "O to 1 Si and 2 Ti"}, "after": {"eV_against_the_top_on_the_structures_mesh": -2.66, "parting_C1–O5_Å": 2.85, "bonded": "C to 1 Si; O to 1 Si and 2 Ti"}}, "at_the_top": {"bonds_to_the_slab_Å": {"O5–Si(s)": [1.75], "O5–Ti(s)": [2.14, 2.14]}, "own_bonds_Å": {"C1–H2": 1.09, "C1–H3": 1.09, "C1–H4": 1.09}, "bader_charge_e": -1.12, "bader_charges_e": {"C1": -0.01, "H2": 0.07, "H3": 0.07, "H4": 0.08, "O5": -1.32}, "work_function_eV": {"clean": 4.95, "with_it": 4.58}, "d_band_centre_of_the_bonded_atoms_when_clean_eV": 1.01, "largest_move_of_a_slab_atom_Å": 0.38, "wavenumbers_cm-1": "488i 87 117 159 225 342 516 664 740 1032 1355 1383 2992 3153 3156", "structure_Å": "C1 0.00 0.00 2.31; H2 1.04 -0.20 2.58; H3 -0.40 0.99 2.56; H4 -0.69 -0.84 2.43; O5 -0.25 -0.28 0.33; Ti(s) 0.79 -1.61 -0.98; Ti(s) -1.71 0.56 -0.98; Si(s) 0.89 1.03 0.13"}}, "run_times": ["a search for a fragment's poses with the learned potential PET-MAD (95 atoms): 226 s on 16 vCPUs (AMD EPYC).", "a search for a step's saddles with the learned potential PET-MAD (95 atoms): 1,606 s on 16 vCPUs (AMD EPYC).", "rev-vdW-DF2 search for a saddle and its ends in our DFT code, with the learned potential PET-MAD choosing the steps, 2 runs (95 atoms): 1,115 to 1,971 s each on 16 vCPUs (Intel Xeon).", "rev-vdW-DF2 relaxation of a slab in our DFT code (90 atoms): 52 s on 16 vCPUs (Intel Xeon).", "rev-vdW-DF2 single point on a slab in our DFT code, with a search for lower electronic states, 3 runs (90 to 95 atoms): 31 to 283 s each on 16 vCPUs (AMD EPYC, Intel Xeon).", "r²SCAN+rVV10 single point on a slab in our DFT code, with a search for lower electronic states, 2 runs (90 to 95 atoms): 119 to 278 s each on 16 vCPUs (AMD EPYC, Intel Xeon).", "optB88-vdW single point on a slab in our DFT code, with a search for lower electronic states, 2 runs (90 to 95 atoms): 33 to 155 s each on 16 vCPUs (AMD EPYC, Intel Xeon).", "RPBE single point on a slab in our DFT code, with a search for lower electronic states, 2 runs (90 to 95 atoms): 36 to 44 s each on 16 vCPUs (AMD EPYC).", "searches for saddles and their ends with a learned potential, and not DFT (95 atoms): 35 s on one shared H100.", "rev-vdW-DF2 force constants of an adsorbate by finite differences in our DFT code (95 atoms): 643 s on 16 vCPUs (AMD EPYC)."]}